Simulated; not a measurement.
{"property": "hyperfine couplings of a paramagnetic defect, as ESR and ENDOR would see them", "host": "θ-Al₂O₃", "formula": "Al2O3", "defect": "Hf on a site of Al next to a vacancy of Al", "symbol": "Hf_Al–v_Al", "charge": -1, "spin_S": "1/2", "lies_on": "site 1 of Al's 2 kinds (4 O at a mean 1.77 Å in the crystal) and site 2 of Al's 2 kinds (6 O at a mean 1.93 Å in the crystal)", "method": "Every coupling is calculated by DFT, and not measured, in the plane-wave PAW program VASP 6.6.1 (a patched build), with the tensors as in Szász, Hornos, Marsman and Gali (Phys. Rev. B 88, 075202). Each is under its method's name: the screened hybrid HSE06; DD-PBE0, an unscreened hybrid with a share of 1/ε∞ = 0.332 of exact exchange (with ε∞ from r²SCAN in our DFT code); the meta-GGA r²SCAN; or the GGA PBEsol. With less exact exchange a trapped carrier tends to spread further. The cell has 190 sites, on r²SCAN's lattice from our DFT code, with the Γ point alone, a cutoff of 400 eV and the PAW files Al_GW, Hf_sv and O. The starting structure and the spin came from an earlier search over sites, shapes and spins, in r²SCAN and HSE06 in our DFT code. HSE06 relaxed it at that spin, aiming at forces under 0.05 eV/Å. Each method was then made self-consistent at that one structure and spin, from HSE06's orbitals. The contact term includes VASP's perturbative term for the core's polarisation at O, which VASP finds with a GGA's potential in every method. It leaves out the frozen core's polarisation at Al and Hf. No quadrupole coupling is given for Hf, as the field gradient there depends too much on the PAW file or on spin–orbit coupling. The calculation is scalar-relativistic, with no spin–orbit coupling, and so has no g shift and no orbital term. It has no vibrations either. Nuclear spins, moments and abundances are from EasySpin's table, after Stone (IAEA INDC(NDS)-0658 and 0650).", "lab_check": "For nuclei other than transition-metal guests' own, the method passed its check against 73 measured couplings of 45 centres: HSE06's median error in a coupling's size was 7%, with 65 within 30%. DD-PBE0's was 7%, r²SCAN's 10% and PBEsol's 19%. HSE06's median error in 16 measured quadrupole couplings' sizes was 8%, and 58 of 71 centres had the point group of their source's model. Signs weren't checked, and many of the measured values were read from abstracts or from others' tables. Another 8 measured centres have no finished calculation.", "known_error": "In tests in HSE06 on a few centres, the largest coupling of the atom with the most spin changed by up to 7% in a cell twice as large (5 centres, in SiC, AlN, Si₃N₄ and HfO₂), by up to 3% with a higher cutoff and finer grids (9 centres), and by under 1% when relaxed further (10). In the first two of those tests, weaker couplings changed by up to 11% and 6%. All of those were at the Γ point. For five more centres in smaller cells of InGaZnO₄, In₂O₃ and ZnO, three of them at a mean-value point, the higher cutoff and finer grids changed none by over 4%. In narrower gaps the spin reaches further, and the errors are larger: for Se⁺ in Si, in PBEsol, 512 sites on a mesh changed the nearest Si's coupling by about 20%, and a weaker one by over a factor of two. Each PAW file was tested on a few small radicals or free ions, against all-electron X2C in PySCF in the same functional, with the coupling's operator by our own code. Each isotope below has VASP's error in a for the worst test with s-like spin, and for the worst with pure p or d spin, whose a comes from polarisation alone, where there was such a test. Those errors are percentages of the all-electron HSE06 value, and a positive one lies on the side away from zero. With p or d spin, much of r²SCAN's and PBEsol's difference from HSE06 in a is this error in the core's treatment, so b and the atoms' spins compare the functionals more fairly. The field gradients weren't tested in that way. Quadrupole couplings of B, Zn, Ga, Ge and In may be somewhat off. Searching 61 defects again, with three times the random moves, found a lower state at 7 of their 183 stable charges (4%).", "definitions": "Couplings are for H = S·A·I, with the state's whole spin S, and include the sign of the isotope's magnetic moment. The isotropic part a is the contact term. The axial part b is half of the dipolar principal value of largest size, so an axial tensor has a + 2b along its axis and a − b across it. At g = 2, 28.0 MHz splits a line by 1 mT. Vzz is the electric field gradient's principal value of largest size, and η is |Vxx − Vyy|/|Vzz|. In the methods other than HSE06, b and Vzz are from the principal values whose axes lie nearest to HSE06's. An atom's spin is the net spin, in electrons, of all the space that is nearer to it than to any other atom, so a vacancy's is shared among its neighbours. The parts by angular momentum are those within its PAW sphere, which misses much of a diffuse orbital and can take in some of a neighbour's. Places are in Å from the defect's middle. They and the axes are in the Cartesian frame of the primitive cell below. A small v is a vacancy.", "notes": ["The quadrupole coupling of Al may be somewhat too small, through its PAW file."], "structure_in_HSE06": {"in_words": "One Al lies between the sites, with 6 O at 1.84 to 1.97 Å. One Al lies between the sites, with 6 O at 1.80 to 2.08 Å. One Hf lies on a 6-fold site of Al, with 6 O at 1.98 to 2.17 Å. A 4-fold site of Al is empty, 1.61 Å from the Al, 4.49 Å from the Al and 5.08 Å from the Hf. A 4-fold site of Al is empty, 1.88 Å from the Al, 1.91 Å from the Al and 3.01 Å from the Hf. A 4-fold site of Al is empty, 4.41 Å from the Al, 1.59 Å from the Al and 6.29 Å from the Hf. A host's atom between the sites, with an empty site beside it, has sometimes just swung aside, with its bonds whole.", "atoms_as_element_x_y_z_spin": ["Al 0.21 -0.01 1.40 0.00", "Al 0.89 0.01 -1.60 0.00", "Hf -3.51 0.00 0.19 0.00", "O 0.48 -1.31 -0.04 0.00", "O 0.48 1.31 -0.04 0.00", "O 2.54 0.00 -0.86 0.00", "O -0.17 1.40 2.52 0.01", "O -0.17 -1.44 2.51 0.01", "O 1.08 -1.42 -2.74 0.00", "O 1.09 1.44 -2.74 0.00", "O -0.90 0.01 -2.11 0.00", "O 2.08 0.00 1.57 0.00", "O -1.71 -0.01 1.11 0.00", "O 1.28 -0.01 4.71 0.90", "O 3.55 0.01 -3.95 0.00", "O -3.32 -1.62 -0.94 0.00", "O -3.32 1.62 -0.94 0.00", "O -5.57 0.00 -0.07 0.00", "O -3.81 1.53 1.68 0.00", "O -3.81 -1.52 1.70 0.00"]}, "spin_on_all_atoms_by_element": {"HSE06": {"Al": -0.01, "Hf": 0.0, "O": 1.01}, "DD-PBE0": {"Al": -0.01, "Hf": 0.0, "O": 1.01}, "r²SCAN": {"Al": -0.01, "Hf": 0.0, "O": 1.01}, "PBEsol": {"Al": -0.01, "Hf": 0.0, "O": 1.01}}, "isotopes": {"²⁷Al": {"I": "5/2", "γ/2π_MHz/T": 11.103, "Q_barn": 0.1466, "natural_abundance_percent": 100.0, "tests_on_radicals": {"with s-like spin": {"all_electron_a_in_HSE06_MHz": 640, "VASP's_error_percent": {"HSE06": -1, "r²SCAN": -5, "PBEsol": 0}}, "with pure p spin": {"all_electron_a_in_HSE06_MHz": -118, "VASP's_error_percent": {"HSE06": 4, "r²SCAN": 11, "PBEsol": -4}}, "VASP's_error_in_b_in_HSE06_percent": 0}}, "¹⁷⁷Hf": {"I": "7/2", "γ/2π_MHz/T": 1.728, "Q_barn": 3.37, "natural_abundance_percent": 18.6, "tests_on_radicals": {"with pure d spin": "none", "with s-like spin": {"all_electron_a_in_HSE06_MHz": 511, "VASP's_error_percent": {"HSE06": 10, "r²SCAN": 10, "PBEsol": 12}}, "VASP's_error_in_b_in_HSE06_percent": -7}}, "¹⁷O": {"I": "5/2", "γ/2π_MHz/T": -5.774, "Q_barn": -0.0256, "natural_abundance_percent": 0.038, "tests_on_radicals": {"with s-like spin": {"all_electron_a_in_HSE06_MHz": -275, "VASP's_error_percent": {"HSE06": 3, "r²SCAN": 15, "PBEsol": 6}}, "with pure p spin": {"all_electron_a_in_HSE06_MHz": -58.8, "VASP's_error_percent": {"HSE06": 5, "r²SCAN": 69, "PBEsol": 19}}, "VASP's_error_in_b_in_HSE06_percent": 2}}}, "about_the_shells": "No symmetry was imposed on the runs. The approximate point group has those of the crystal's operations that keep the nearby atoms within 0.07 Å (0.2 Å in a flexible network, if its bonds match), and the main spins and their couplings within 15%, in HSE06 or on a mesh if one was run. Spins and tensors are averaged over it, since the supercell and its k-point often have less symmetry than the defect. Where they split like nuclei by more than that, the group found is too low. A shell is the nuclei of one element that lie about as far from the defect's middle and whose principal values match within about 5% of the largest, by symmetry or by chance. Its values are their mean, and its place, neighbours and axis are those of one of them. Only the defect's own atoms, those with the most spin and the most strongly coupled are given, and none that lies nearly as close to the defect's image in the next cell. The values are for one frozen structure, whose spin can be gathered on fewer atoms than ESR finds. A real centre that hops or tunnels between like distortions shows their average, and one on another of the host's sites may differ.", "approximate_point_group": "Cs", "shells": [{"nucleus": "²⁷Al", "count": 1, "role": "the defect's own", "place_Å": "0.21 -0.01 1.40", "from_the_nearest_atom_with_the_most_spin_Å": 3.48, "neighbours": "6 O at 1.84 to 1.97 Å", "spin_on_each_atom": {"HSE06": 0.0, "DD-PBE0": 0.0, "r²SCAN": 0.0, "PBEsol": 0.0}, "isotropic_a_MHz": {"HSE06": -0.32, "DD-PBE0": -0.25, "r²SCAN": -0.66, "PBEsol": -1.59}, "axial_b_MHz": {"HSE06": 0.46, "DD-PBE0": 0.47, "r²SCAN": 0.45, "PBEsol": 0.37}, "principal_values_in_HSE06_MHz": [-0.79, -0.78, 0.61], "axis_of_b_in_HSE06": "0.26 0.00 0.97", "quadrupole_coupling_eQVzz/h_MHz": {"HSE06": 3.84, "DD-PBE0": 3.86, "r²SCAN": 3.64, "PBEsol": 3.78}, "η_in_HSE06": 0.69}, {"nucleus": "²⁷Al", "count": 1, "role": "the defect's own", "place_Å": "0.89 0.01 -1.60", "from_the_nearest_atom_with_the_most_spin_Å": 6.32, "neighbours": "6 O at 1.80 to 2.08 Å", "spin_on_each_atom": {"HSE06": 0.0, "DD-PBE0": 0.0, "r²SCAN": 0.0, "PBEsol": 0.0}, "isotropic_a_MHz": {"HSE06": -0.04, "DD-PBE0": -0.01, "r²SCAN": -0.15, "PBEsol": -1.19}, "axial_b_MHz": {"HSE06": 0.07, "DD-PBE0": 0.07, "r²SCAN": 0.07, "PBEsol": 0.07}, "principal_values_in_HSE06_MHz": [-0.12, -0.1, 0.1], "axis_of_b_in_HSE06": "0.00 0.00 1.00", "quadrupole_coupling_eQVzz/h_MHz": {"HSE06": -11.0, "DD-PBE0": -11.1, "r²SCAN": -10.6, "PBEsol": -10.6}, "η_in_HSE06": 0.56}, {"nucleus": "¹⁷⁷Hf", "count": 1, "role": "the defect's own", "place_Å": "-3.51 0.00 0.19", "from_the_nearest_atom_with_the_most_spin_Å": 6.58, "neighbours": "6 O at 1.98 to 2.17 Å", "spin_on_each_atom": {"HSE06": 0.0, "DD-PBE0": 0.0, "r²SCAN": 0.0, "PBEsol": 0.0}, "isotropic_a_MHz": {"HSE06": -0.02, "DD-PBE0": -0.02, "r²SCAN": -0.03, "PBEsol": 0.03}, "axial_b_MHz": {"HSE06": 0.01, "DD-PBE0": 0.01, "r²SCAN": 0.01, "PBEsol": 0.02}, "principal_values_in_HSE06_MHz": [-0.03, -0.03, 0.0]}, {"nucleus": "¹⁷O", "count": 1, "role": "the one with the most spin in HSE06", "place_Å": "1.28 -0.01 4.71", "neighbours": "2 Al at 1.89 to 1.90 Å", "spin_on_each_atom": {"HSE06": 0.902, "DD-PBE0": 0.92, "r²SCAN": 0.862, "PBEsol": 0.728}, "spin_in_its_sphere_in_HSE06": {"s": 0.013, "p": 0.712}, "isotropic_a_MHz": {"HSE06": -47.9, "DD-PBE0": -53.6, "r²SCAN": -102, "PBEsol": -28.7}, "core's_part_of_a_in_HSE06_MHz": 112, "axial_b_MHz": {"HSE06": -133, "DD-PBE0": -135, "r²SCAN": -129, "PBEsol": -107}, "principal_values_in_HSE06_MHz": [-315, 86.1, 85.0], "axis_of_b_in_HSE06": "0.83 0.00 0.55", "quadrupole_coupling_eQVzz/h_MHz": {"HSE06": -15.5, "DD-PBE0": -15.8, "r²SCAN": -14.8, "PBEsol": -11.9}, "η_in_HSE06": 0.24}, {"nucleus": "²⁷Al", "count": 2, "place_Å": "0.88 -1.51 5.79", "from_the_nearest_atom_with_the_most_spin_Å": 1.89, "neighbours": "6 O at 1.84 to 2.05 Å", "spin_on_each_atom": {"HSE06": -0.005, "DD-PBE0": -0.005, "r²SCAN": -0.006, "PBEsol": -0.004}, "spin_in_its_sphere_in_HSE06": {"s": -0.003, "p": -0.005, "d": -0.001}, "isotropic_a_MHz": {"HSE06": -24.4, "DD-PBE0": -24.7, "r²SCAN": -24.8, "PBEsol": -22.9}, "axial_b_MHz": {"HSE06": 1.2, "DD-PBE0": 1.19, "r²SCAN": 1.02, "PBEsol": 0.96}, "principal_values_in_HSE06_MHz": [-25.7, -25.5, -22.0], "axis_of_b_in_HSE06": "0.25 0.81 -0.52", "quadrupole_coupling_eQVzz/h_MHz": {"HSE06": 3.65, "DD-PBE0": 3.69, "r²SCAN": 3.47, "PBEsol": 3.7}, "η_in_HSE06": 0.36}, {"nucleus": "¹⁷O", "count": 2, "place_Å": "2.71 1.44 6.36", "from_the_nearest_atom_with_the_most_spin_Å": 2.62, "neighbours": "4 Al at 1.80 to 2.07 Å", "spin_on_each_atom": {"HSE06": 0.03, "DD-PBE0": 0.027, "r²SCAN": 0.036, "PBEsol": 0.043}, "spin_in_its_sphere_in_HSE06": {"s": 0.001, "p": 0.027}, "isotropic_a_MHz": {"HSE06": -6.98, "DD-PBE0": -7.6, "r²SCAN": -8.53, "PBEsol": -4.62}, "core's_part_of_a_in_HSE06_MHz": 4.48, "axial_b_MHz": {"HSE06": -5.82, "DD-PBE0": -5.26, "r²SCAN": -6.87, "PBEsol": -7.41}, "principal_values_in_HSE06_MHz": [-18.6, -1.19, -1.14], "axis_of_b_in_HSE06": "0.48 0.56 0.67", "quadrupole_coupling_eQVzz/h_MHz": {"HSE06": -0.97, "DD-PBE0": -0.98, "r²SCAN": -0.9, "PBEsol": -0.88}, "η_in_HSE06": 0.65}, {"nucleus": "²⁷Al", "count": 2, "place_Å": "4.01 1.47 5.12", "from_the_nearest_atom_with_the_most_spin_Å": 3.13, "neighbours": "4 O at 1.75 to 1.80 Å", "spin_on_each_atom": {"HSE06": -0.001, "DD-PBE0": -0.001, "r²SCAN": -0.001, "PBEsol": -0.001}, "isotropic_a_MHz": {"HSE06": -1.15, "DD-PBE0": -1.12, "r²SCAN": -1.25, "PBEsol": -1.49}, "axial_b_MHz": {"HSE06": 0.58, "DD-PBE0": 0.59, "r²SCAN": 0.56, "PBEsol": 0.5}, "principal_values_in_HSE06_MHz": [-1.76, -1.7, 0.0], "axis_of_b_in_HSE06": "0.87 0.48 0.08", "quadrupole_coupling_eQVzz/h_MHz": {"HSE06": 5.66, "DD-PBE0": 5.68, "r²SCAN": 5.44, "PBEsol": 5.57}, "η_in_HSE06": 0.44}, {"nucleus": "²⁷Al", "count": 2, "place_Å": "-1.88 -2.95 5.15", "from_the_nearest_atom_with_the_most_spin_Å": 4.33, "neighbours": "4 O at 1.75 to 1.79 Å", "spin_on_each_atom": {"HSE06": 0.001, "DD-PBE0": 0.0, "r²SCAN": 0.001, "PBEsol": 0.001}, "isotropic_a_MHz": {"HSE06": 0.77, "DD-PBE0": 0.74, "r²SCAN": 0.86, "PBEsol": 1.21}, "axial_b_MHz": {"HSE06": 0.36, "DD-PBE0": 0.34, "r²SCAN": 0.38, "PBEsol": 0.35}, "principal_values_in_HSE06_MHz": [1.49, 0.44, 0.39], "axis_of_b_in_HSE06": "0.63 0.78 0.07", "quadrupole_coupling_eQVzz/h_MHz": {"HSE06": 5.5, "DD-PBE0": 5.52, "r²SCAN": 5.28, "PBEsol": 5.45}, "η_in_HSE06": 0.8}], "agreement_between_methods": {"about": "Each is against HSE06. The overlap is 1 − Σ|s − s′|/Σ(|s| + |s′|) over all atoms, and is 1 where their spins are the same. The counts and the mean are over the shells above that have a principal value of 5 MHz or more in HSE06, and the mean is of the changes' sizes, in the principal value whose axis lies nearest to that of HSE06's largest.", "DD-PBE0": {"overlap_of_the_atoms'_spins": 0.98, "shells_with_the_same_sign_of_a": "3 of 3", "same_strongest_shell": true, "mean_change_in_the_largest_principal_value_percent": 2}, "r²SCAN": {"overlap_of_the_atoms'_spins": 0.96, "shells_with_the_same_sign_of_a": "3 of 3", "same_strongest_shell": true, "mean_change_in_the_largest_principal_value_percent": 12}, "PBEsol": {"overlap_of_the_atoms'_spins": 0.83, "shells_with_the_same_sign_of_a": "3 of 3", "same_strongest_shell": true, "mean_change_in_the_largest_principal_value_percent": 12}}, "host_crystal": {"space_group": "C2/m", "primitive_cell_Å": ["0.0000 2.9100 0.0000", "-1.3533 0.0000 5.4554", "5.9045 -1.4550 -0.0128"], "supercell_matrix": [[4, -1, 0], [1, -1, -2], [3, 2, 1]], "nearest_image_Å": 12.9}, "run_times": ["a rough start in PBEsol or PBEsol+U, an HSE06 relaxation, and the couplings in HSE06 and then in the three other methods, in VASP (189 atoms): 6,793 s on 16 vCPUs (AMD EPYC)."]}